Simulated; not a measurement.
{"formula": "VCo2Zn", "space_group": "Fm-3m", "property": "magnetic ground state among collinear orders", "method": {"name": "r²SCAN", "program": "dft", "known_error": "On metals of V to Ni other than oxides and halides in our tests, it told rightly whether a magnet has a net moment or is an antiferromagnet in 82 of 96, made strong magnets' net moments 14% too large on average, and gave moments to 13 of 22 that have no magnetic order. Its competing phases and elements may have used one too. Put on one zero, their energies agreed within 0.13 meV per atom in nine of ten, but about one magnetic run in fifty ended in another state."}, "notes": ["The moments are spins alone, and a site's is that within a sphere whose radius is about 0.4 of its atom's shortest bond.", "Plain r²SCAN's moments in the antiferromagnetic metals that we tested were about right where the measured ones are large, but 1 to 2 μB too high where those are about 2 μB or less. Plain r²SCAN also gives moments, small or large, to many metals that have no magnetic order."], "caution": "Some of these results are doubtful; see the notes after them.", "structure": {"cell": {"a": 5.713}, "sites": [["V", "4a", 0, 0, 0], ["Co", "8c", 0.25, 0.25, 0.25], ["Zn", "4b", 0.5, 0.5, 0.5]], "relaxed_in": "r²SCAN", "starting_structure": "a calculated one from the Materials Project"}, "values": {"magnetic_order": "antiferromagnetic", "kind_of_order_is_decided_in_this_method": true, "net_moment_μB_per_formula_unit": 0.0, "site_moments_μB": {"Co": [1.35, -1.35]}, "list_of_orders": [{"order": "the ground state's order (spins opposed in 1/3 of the Co–Co pairs at 2.84 Å)", "energy_meV_per_magnetic_atom": -69}, {"order": "spins opposed in half of the Co–Co pairs at 2.84 Å", "energy_meV_per_magnetic_atom": -15.5}, {"order": "Co opposed to V (spins opposed in all of the Co–V pairs at 2.46 Å and none of the Co–Co pairs at 2.84 Å) (0.4 μB on V and 0.9 μB on Co)", "energy_meV_per_magnetic_atom": 0}]}, "ground_state": {"method": "r²SCAN", "program": "dft", "energy_above_hull_meV_per_atom": 0}, "notes_on_the_results": {"notes": ["By their coarse meshes of k-points, the list's energies can be several meV off.", "Spins are opposed in 1/3 of the Co–Co pairs at 2.86 Å and in 2/3 at 4.04 Å. The spins form alternating (100) layers, 2.9 Å apart.", "This is the lowest state found from nine collinear starts. The list's distances and energies, per Co, are from rougher runs with fewer k-points, on the structure relaxed from parallel spins. With the two compared states relaxed and with the full k-points, this state lies 87 meV per Co below the state that parallel spins led to. Some spins of a parallel start turned over by themselves, so there is no relaxed parallel state to compare with. The list leaves out further states, from +18.4 up.", "In its magnetic order, a distortion strains the crystal by up to 2.8%, which is averaged out in the structure that is given."]}}